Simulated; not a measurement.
{"material": "LaRh3B2", "space_group": "P6/mmm (191)", "method": "Plane-wave PAW DFT in our DFT code, on a perfect, fully ordered crystal, which may really be disordered, or stable only at another pressure or temperature. The main method, r²SCAN, relaxed it at 0 K within its space group, and searched its primitive cell for a lower electronic or magnetic state. Its Fermi surface is in r²SCAN, PBEsol, LAK (the meta-GGA of Lebeda, Aschebrock and Kümmel), HSE06 and r²SCAN with spin–orbit coupling, all from that structure and any moments, with no further search. Spin–orbit coupling is left out unless it's named. The interpolated bands were cut into sheets at a row of energies, for a thermal mean at 295 K, and Chambers's formula was summed over the electrons' semiclassical orbits on them, without magnetic breakdown. Except in any section on phonons, the scattering isn't calculated. Every state is assumed to have either the same mean free path λ or the same relaxation time, whose size then cancels from the weak-field Hall coefficient.", "definitions": "The Hall tensor R is that of E = (R B) × J, and is negative for electrons. Its mean is a third of its trace. The Hall density is 1/|eR|, from that mean, and counts the carriers only for a single round pocket. ρλ is the resistivity times an equal path, and its mean is that of the mean conductivity. The Hall mobility is the size of the mean R over the mean resistivity, so in an anisotropic metal it mixes directions. It's left out where the anisotropy is extreme, or puts it above the mobility for every choice of axes. The ballistic conductance is per area of the named plane. x lies along a, y in the plane of a and b, and z at right angles to both.", "tests": "Our tests, as shares of a Hall tensor's largest component (or of 0.5e-10 m³/C, if that is more), for assumed scattering: in the main method, finer meshes and sheets moved about 4,000 metals' tensors at 0 K by a median 0.3%, about one in 100 by over 10%, and the worst by 56%. Our own sum over the triangles stands in for the orbits where the usual sheets failed, where ρλ differs over tenfold between directions, or where the tensors at 0 and 295 K lie very far apart. In PBEsol, VASP with BoltzTraP2 repeated 131 cells of up to 8 atoms within a median 2.5% for equal paths and 5% for equal times, though a tenth were over about 20% off, and the worst 73%. The finer settings moved the mean transverse magnetoresistance at 100 T nm by a median 0.3% of itself and up to 20%, where it's over 0.001%. HSE06's k-mesh is twice as coarse as the others', and neither it nor the phonons' meshes were tested.", "lab_check": "Our Hall coefficients missed their lab check, which was fixed beforehand for equal paths. In 15 nonmagnetic compounds at room temperature, two of them silicides and none an aluminide, the main method's differed from the measured ones by a median 59%, with one sign wrong, and 5 of 14 elements' signs were wrong too. For equal times the compounds' differed by 57%, with no sign wrong. With the phonons' own scattering they differed by 39%, with no sign wrong, in the 14 that gave a value. Most of the measurements are of films or were read off figures, and three doubtful ones were left out. Other studies of three of our worst misses, which we looked for only afterwards, differ from those used by up to tenfold and lie nearer to ours, so these figures may overstate our errors up to twofold.", "series": ["Crystals in P6/mmm with 2 B, 3 Rh and 1 X in the primitive cell: Hall coefficients", "Crystals in P6/mmm with 2 B, 1 La and 3 X in the primitive cell: Hall coefficients", "Crystals in P6/mmm with 1 La, 3 Rh and 2 X in the primitive cell: Hall coefficients"], "doubts": ["Some of these results are doubtful; see the notes after them."], "with_the_phonons'_scattering": "Its phonons weren't calculated, so its stability is unchecked too.", "Hall_coefficient_at_295_K_for_assumed_scattering_1e-10_m3_C": {"r²SCAN": {"equal_mean_free_paths": {"field along a": 2.27, "field along c": 6.58, "mean": 3.71}, "equal_relaxation_times": {"field along a": 2.29, "field along c": 8.79, "mean": 4.45}}, "PBEsol": {"equal_mean_free_paths": {"field along a": 2.14, "field along c": 6.47, "mean": 3.58}, "equal_relaxation_times": {"field along a": 2.22, "field along c": 8.56, "mean": 4.33}}, "LAK": {"equal_mean_free_paths": {"field along a": 2.49, "field along c": 6.42, "mean": 3.8}, "equal_relaxation_times": {"field along a": 2.54, "field along c": 9.52, "mean": 4.87}}, "HSE06": {"equal_mean_free_paths": {"field along a": 2.8, "field along c": 8.01, "mean": 4.54}, "equal_relaxation_times": {"field along a": 2.86, "field along c": 11.4, "mean": 5.71}}, "r²SCAN with spin–orbit coupling": {"equal_mean_free_paths": {"field along a": 2.26, "field along c": 6.62, "mean": 3.71}, "equal_relaxation_times": {"field along a": 2.32, "field along c": 8.8, "mean": 4.48}}}, "its_mean_for_equal_paths": {"sign": "All 5 methods with a value have it positive, though they share that assumption.", "range_across_methods_1e-10_m3_C": 0.96, "as_percent_of_their_mean_size": 25.0}, "from_that_mean": {"r²SCAN": {"sign": "as of holes", "Hall_density_1e22_per_cm3": 1.68, "Hall_density_per_atom": 0.23, "Hall_mobility_for_each_nm_of_path_cm2_V_s": 3.46}, "PBEsol": {"sign": "as of holes", "Hall_density_1e22_per_cm3": 1.74, "Hall_density_per_atom": 0.238, "Hall_mobility_for_each_nm_of_path_cm2_V_s": 3.35}, "LAK": {"sign": "as of holes", "Hall_density_1e22_per_cm3": 1.64, "Hall_density_per_atom": 0.224, "Hall_mobility_for_each_nm_of_path_cm2_V_s": 3.52}, "HSE06": {"sign": "as of holes", "Hall_density_1e22_per_cm3": 1.37, "Hall_density_per_atom": 0.188, "Hall_mobility_for_each_nm_of_path_cm2_V_s": 4.13}, "r²SCAN with spin–orbit coupling": {"sign": "as of holes", "Hall_density_1e22_per_cm3": 1.68, "Hall_density_per_atom": 0.229, "Hall_mobility_for_each_nm_of_path_cm2_V_s": 3.43}}, "by_band_in_r²SCAN_for_equal_paths": {"about": "The bands near the Fermi level, upwards in energy, but for those with next to no part. Two that a screw axis sticks together on a face of the zone count as one.", "bands": [{"percent_of_the_conductivity": 4.3, "part_of_the_mean_Hall_coefficient_1e-10_m3_C": 1.47}, {"percent_of_the_conductivity": 48.0, "part_of_the_mean_Hall_coefficient_1e-10_m3_C": 3.36}, {"percent_of_the_conductivity": 23.4, "part_of_the_mean_Hall_coefficient_1e-10_m3_C": -0.479}, {"percent_of_the_conductivity": 21.2, "part_of_the_mean_Hall_coefficient_1e-10_m3_C": -0.133}, {"percent_of_the_conductivity": 3.1, "part_of_the_mean_Hall_coefficient_1e-10_m3_C": -0.509}]}, "magnetoresistance": {"about": "The rise of the resistivity in a field, in % and to no finer than 0.001, for equal paths. It depends only on the field times the path. A mean is over fields and currents along x, y and z. These values have no lab check.", "transverse_mean": {"r²SCAN": {"100 T nm": 0.84, "1000 T nm": 36.0}, "PBEsol": {"100 T nm": 0.87, "1000 T nm": 37.0}, "LAK": {"100 T nm": 0.81, "1000 T nm": 36.0}, "HSE06": {"100 T nm": 0.77, "1000 T nm": 34.0}, "r²SCAN with spin–orbit coupling": {"100 T nm": 0.81, "1000 T nm": 36.0}}, "longitudinal_mean": {"r²SCAN": {"100 T nm": 0.38, "1000 T nm": 11.0}, "PBEsol": {"100 T nm": 0.39, "1000 T nm": 11.0}, "LAK": {"100 T nm": 0.37, "1000 T nm": 11.0}, "HSE06": {"100 T nm": 0.35, "1000 T nm": 9.9}, "r²SCAN with spin–orbit coupling": {"100 T nm": 0.37, "1000 T nm": 11.0}}, "in_r²SCAN_at_100_T_nm": {"field along x": {"current along x": 0.54, "current along y": 1.3, "current along z": 0.25}, "field along y": {"current along x": 1.4, "current along y": 0.54, "current along z": 0.25}, "field along z": {"current along x": 0.92, "current along y": 0.92, "current along z": 0.07}}}, "Fermi_surface": {"r²SCAN": {"rho_lambda_1e-16_ohm_m2": {"along a": 21.7, "along c": 5.34, "mean": 10.7}, "mean_speed_1e5_m_s": 5.79, "ballistic_conductance_1e15_S_m2": {"(0001)": 1.08, "(10-10)": 0.425, "(11-20)": 0.429, "(10-11)": 0.938}}, "PBEsol": {"rho_lambda_1e-16_ohm_m2": {"along a": 21.6, "along c": 5.32, "mean": 10.7}, "mean_speed_1e5_m_s": 5.54, "ballistic_conductance_1e15_S_m2": {"(0001)": 1.08, "(10-10)": 0.427, "(11-20)": 0.43, "(10-11)": 0.94}}, "LAK": {"rho_lambda_1e-16_ohm_m2": {"along a": 22.5, "along c": 5.3, "mean": 10.8}, "mean_speed_1e5_m_s": 5.67, "ballistic_conductance_1e15_S_m2": {"(0001)": 1.08, "(10-10)": 0.415, "(11-20)": 0.419, "(10-11)": 0.938}}, "HSE06": {"rho_lambda_1e-16_ohm_m2": {"along a": 23.0, "along c": 5.38, "mean": 11.0}, "mean_speed_1e5_m_s": 6.61, "ballistic_conductance_1e15_S_m2": {"(0001)": 1.06, "(10-10)": 0.404, "(11-20)": 0.408, "(10-11)": 0.923}}, "r²SCAN with spin–orbit coupling": {"rho_lambda_1e-16_ohm_m2": {"along a": 22.0, "along c": 5.36, "mean": 10.8}, "mean_speed_1e5_m_s": 5.73, "ballistic_conductance_1e15_S_m2": {"(0001)": 1.07, "(10-10)": 0.42, "(11-20)": 0.424, "(10-11)": 0.932}}}, "at_0_K": {"Hall_coefficient_1e-10_m3_C": {"r²SCAN": {"equal_mean_free_paths": {"field along a": 2.04, "field along c": 5.46, "mean": 3.18}, "equal_relaxation_times": {"field along a": 2.29, "field along c": 8.57, "mean": 4.38}}}, "largest_change_of_a_component_with_finer_meshes_and_sheets_in_r²SCAN": {"equal_mean_free_paths": {"1e-10_m3_C": 0.003, "percent_of_the_largest_component": 0.1}, "equal_relaxation_times": {"1e-10_m3_C": 0.013, "percent_of_the_largest_component": 0.2}}}, "copper_calculated_likewise": {"Hall_coefficient_at_295_K_1e-10_m3_C": {"with_the_phonons'_scattering": {"r²SCAN": -0.399, "PBEsol": -0.389, "RPBE": -0.477}, "equal_mean_free_paths": {"r²SCAN": -0.357, "PBEsol": -0.358, "LAK": -0.35, "HSE06": -0.375}, "equal_relaxation_times": {"r²SCAN": -0.452, "PBEsol": -0.453, "LAK": -0.444, "HSE06": -0.472}}, "transverse_magnetoresistance_at_100_T_nm_percent": {"r²SCAN": 0.027, "PBEsol": 0.027, "LAK": 0.027, "HSE06": 0.028}}, "structure_in_r²SCAN": {"conventional_cell": {"lengths_A": [5.4894, 5.4894, 3.1365], "angles_deg": [90.0, 90.0, 120.0]}, "primitive_vectors_A": [[5.4894, 0.0, 0.0], [-2.7447, 4.7539, 0.0], [0.0, 0.0, 3.1365]], "fractional_sites": [["La", 0.0, 0.0, 0.0], ["Rh", 0.5, 0.0, 0.5], ["Rh", 0.0, 0.5, 0.5], ["Rh", 0.5, 0.5, 0.5], ["B", 0.3333, 0.6667, 0.0], ["B", 0.6667, 0.3333, 0.0]]}, "notes_on_the_results": {"doubts": ["In r²SCAN its ρλ differs 4.1-fold between directions, so a polycrystal's Hall coefficient can lie far from this mean."]}, "run_times": ["r²SCAN relaxation of the crystal, with a search for lower electronic states, in our DFT code (6 atoms): 126 s on 32 vCPUs (Intel Xeon).", "r²SCAN Fermi sheets at 295 K, with their orbits in a magnetic field, in our DFT code (6 atoms): 247 s on 16 vCPUs (AMD EPYC 9755).", "r²SCAN Fermi sheets at 0 K, with their orbits in a magnetic field, in our DFT code, 2 runs (6 atoms): 20 to 39 s each on 16 vCPUs (AMD EPYC 9755, Intel Xeon).", "PBEsol Fermi sheets at 295 K, with their orbits in a magnetic field, in our DFT code (6 atoms): 65 s on 16 vCPUs (AMD EPYC).", "LAK Fermi sheets at 295 K, with their orbits in a magnetic field, in our DFT code (6 atoms): 72 s on 16 vCPUs (AMD EPYC).", "HSE06 Fermi sheets at 295 K, with their orbits in a magnetic field, in our DFT code (6 atoms): 83 s on 16 vCPUs (AMD EPYC).", "r²SCAN with spin–orbit coupling Fermi sheets at 295 K, with their orbits in a magnetic field, in our DFT code (6 atoms): 118 s on 16 vCPUs (AMD EPYC 9755)."]}